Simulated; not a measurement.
{"formula": "Ba2Pt6InAs", "space_group": "R-3m", "property": "optical response and colour of a metal", "method": {"name": "r²SCAN", "program": "dft", "known_error": "In our tests on 21 metals, its reflectance near 633 nm missed the measured one by 4 percentage points in the median, but by 19 to 28 in copper, TiN and AuAl₂, and in an earlier test by 38 in VN."}, "notes": ["The spectrum is that of independent particles, without local fields or spin–orbit coupling. The free electrons' damping isn't calculated, but taken as 0.1 eV. The transitions between bands are smeared by 0.1 eV, and their lifetimes, which would smooth peaks and dips, are left out.", "A reflectance is a flat surface's at normal incidence, and the colour is that of its mirror reflection in daylight. They and ε are means over polarisations. The film is free-standing and has that mean ε, and the sunlight is AM1.5G. The sphere is far smaller than the wavelength, and a value for a range is a mean over photon energy. The dip is the lowest clear local minimum from 390 to 750 nm, and its place is only rough.", "The lowest plasmon is taken as the first energy at which ε₁ rises through zero with an ε₂ under 2, or under 5 if that zero is sharp. The strongest peak of energy loss can lie far higher. Over 8 eV ε₁ often grazes zero, so the plasmon can be many eV wide, and another zero could have counted. Its energy hasn't been tested against measurement."], "structure": {"cell": {"a": 6.738, "c": 17.609}, "sites": [["Ba", "6c", 0, 0, 0.2883], ["Pt", "18h", 0.1343, 0.8657, 0.1226], ["In", "3a", 0, 0, 0], ["As", "3b", 0, 0, 0.5]], "relaxed_in": "r²SCAN", "starting_structure": "a calculated one from the Alexandria database"}, "values": {"unscreened_plasma_energy_of_free_electrons_eV": 2.8, "least_unscreened_plasma_energy_over_polarisations_eV": 1.5, "polarisation_of_plasmon_and_onset": "across c", "lowest_plasmon_eV": 10.82, "interband_onset_eV": null, "reflectance_percent": {"450 nm": 51, "550 nm": 48, "633 nm": 50, "650 nm": 51}, "permittivity_at_633_nm": {"ε1": 1.9, "ε2": 17}, "dip_in_reflectance": {"wavelength_nm": 570, "reflectance_percent": 47}, "interband_ε2": {"0.5 eV": 57, "0.75 eV": 32, "1 eV": 20, "1.25 eV": 17, "1.5 eV": 17, "2 eV": 16, "3 eV": 11, "5 eV": 5.6}, "colour_CIELAB": {"L*": 75, "a*": 1, "b*": -3, "C*": 3}, "sunlight_absorbed_by_an_opaque_piece_percent": 47, "daylight_through_a_10_nm_film_percent": 28, "width_of_hyperbolic_range_eV": 0.0, "absorption_of_a_small_sphere_in_water_um2_per_um3": {"400 to 700 nm": 17, "700 to 1350 nm": 5.7}, "mean_interband_ε2_from_800_to_2500_nm": 26}, "ground_state": {"method": "r²SCAN", "program": "dft", "energy_above_hull_meV_per_atom": 73, "magnetic_order": "none"}, "notes_on_the_results": {"notes": ["The free electrons' plasma energy is 2.80 eV (3.3 across c and 1.5 along c). The plasmon is given for light polarised across c, where the crystal conducts best. That polarisation's ε₁ first rises through zero at 2.13 eV, but with an ε₂ of 16 that is too damped to count as a plasmon. The lowest zero that is sharp, or has little loss, is the plasmon at 10.82 eV.", "For light polarised across c, the ε₂ of the transitions between bands is already over 1 at 0.3 eV, the lowest energy that is looked at, so no onset is given. A clear window, in which it stays under 1 just above the plasmon, is looked for only where the plasmon lies under 5 eV.", "At 633 nm, by axis, ε is −1.4 + 17i across c and 8.4 + 17i along c. Depending on the polarisation, it reflects 53% across c and 46% along c, a contrast of 7 points.", "The absorption of a small sphere of it in water has no strong, clear peak between 0.5 and 5 eV, but rises to 64 μm² per μm³ by 5 eV. The sphere's plasmon needs ε₁ near −3.5 and a small ε₂.", "From 0.3 eV, the lowest energy that is looked at, to 2.12 eV, ε₁ is negative for one polarisation and positive for another, and that is the widest of several such stretches. But to count as hyperbolic it has to be larger in size than ε₂ in both, and no such range is 0.05 eV wide. Within that stretch it comes nearest at 0.80 eV, where ε is −24 + 39i across c and 9.2 + 11i along c."]}, "run_times": {"this_property": ["r²SCAN single point with independent-particle optics (10 atoms, 320 k-points, 184 bands, k·p interpolation between the k-points): 3.0 min on 4 vCPUs (Intel Xeon)."]}}